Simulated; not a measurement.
{"formula": "Ti2MnIr2AuGa2", "space_group": "Pmm2", "property": "magnetocrystalline anisotropy and orbital moments", "method": {"name": "r²SCAN with spin–orbit coupling, in the projected form, by second variation, summed by tetrahedra", "program": "dft", "known_error": "On 20 ferromagnetic metals in our tests, given their measured structures and orders, it had the measured easy direction for 16 and the anisotropy constant within a factor of two for 10, but another order can reverse its sign. r²SCAN has no unique form for spins that can tilt. On 60 random magnets with small cells, in the DFT code but with smearing, older PAW data and coarser k-meshes, the spin–orbit part in its multicollinear form, which we trust less, differed from the projected form's by a median of 21%, and had the other sign for 6. In the projected form, second variation came within 10% of self-consistent runs for 56 of the 58 of those that had both."}, "notes": ["With so heavy an element, second variation can be a third off a self-consistent result.", "An element's sites are numbered as they come in the structure.", "The remaining notes are on the crystal's structure and ground state.", "r²SCAN can give a metal moments that are too large, or that the real one lacks, and can choose the wrong order."], "caution": "Some of these results are doubtful; see the notes after them.", "values": {"anisotropy_constant_MJ_per_m3": 0.19, "anisotropy_energy_meV_per_magnetic_atom": 0.14, "easy_axis": "a", "hard_axis": "c", "direction_is_clear_of_the_k_point_error": false, "orbital_moments_μB": {"spins along a": {"Ti2": -0.017, "Mn": 0.022, "Ir1": 0.005, "Ga2": 0.003}, "spins along b": {"Ti2": -0.004, "Mn": 0.02, "Ir1": 0.017, "Ga2": -0.002}}}, "structure": {"cell": {"a": 3.867, "b": 4.108, "c": 7.446}, "sites": [["Ti", "1a", 0, 0, 0], ["Ti", "1d", 0.5, 0.5, 0.492], ["Mn", "1b", 0, 0.5, 0.2498], ["Ir", "1b", 0, 0.5, 0.7698], ["Ir", "1c", 0.5, 0, 0.2302], ["Au", "1c", 0.5, 0, 0.7313], ["Ga", "1a", 0, 0, 0.4746], ["Ga", "1d", 0.5, 0.5, 0.0088]], "relaxed_in": "r²SCAN", "starting_structure": "a calculated one from the Open Quantum Materials Database"}, "ground_state": {"method": "r²SCAN", "program": "dft", "energy_above_hull_meV_per_atom": 150, "magnetic_order": "antiferromagnetic"}, "notes_on_the_results": {"notes": ["In the calculated order, spins are parallel out to 3.87 Å, and opposed in all of the Mn–Mn pairs at 4.11 Å and in all at 5.64 Å. The real crystal's pattern can be another.", "Spin–orbit coupling is added to the collinear state by second variation. In r²SCAN the spin moments within atomic spheres are Ti2 ±0.59, Mn ±3.15, Ir1 ±0.04 μB. The magnetic atoms are taken to be those of Mn.", "The easiest direction comes out as a. Spins along b cost 0.140 meV per magnetic atom more, and along c, the hardest, 0.259. The barrier between the first two is K = 0.189 MJ/m³, to within about 0.125 from the k-points and how they are summed. K is too near its error, so which direction is easier isn't settled.", "In meV per magnetic atom, the energy along b less that along a is made of +0.098 from spin–orbit coupling in second variation with smearing, +0.023 from removing the smearing and +0.019 from the dipolar fields between the atoms (without a sample's shape). Half the change in each element's spin–orbit energy is Ti +0.022, Mn −0.033, Ir −0.048, Au +0.035, Ga +0.024. That splits what two elements cause together equally between them, and would add up to the first part if second order were exact. Here the shares add up to +0.001, which is far from it, so they are at best a rough guide to which element causes the anisotropy.", "Orbital moments are means over a site's atoms, projected on orthogonalised (Löwdin) atomic orbitals, in second variation, and positive where parallel to the atom's spin.", "The dipolar part is summed over the spin density of the run without spin–orbit coupling. It leaves out each atom's field on itself, taking an atom to be all the points that lie nearest to it. With touching spheres as the atoms, it would be +0.018 meV per magnetic atom, in place of +0.019.", "In its projected form, r²SCAN sees the spin density only along the direction that is being tested, so a tilt of the spins away from that direction has no exchange field.", "By the DFT code's own check, second variation's spin–orbit part may be off even in sign, through terms of higher order in the coupling or too coarse a k-mesh.", "The finest k-mesh has 6,750 points. The directions' energies are summed on it by tetrahedra, which have no smearing but converge more slowly with the k-mesh. The density, the spin and orbital moments and the elements' shares have a Gaussian smearing of 0.1 eV. The PAW data and the cutoff, of 627 eV, are the defaults of the DFT code.", "The anisotropy is for 0 K, and includes the dipolar energy. We haven't tested the orbital moments against measurements. The anisotropy belongs to the distorted crystal, and can be quite different in space group P-4m2, with which the relaxation began.", "The remaining notes are on the crystal's structure and ground state.", "The crystal's relaxation began in space group P-4m2 with 8 atoms in the primitive cell, and didn't keep that symmetry."]}, "run_times": {"this_property": ["r²SCAN single point (16 atoms, 250 k-points, spin-polarised): 56 s on 16 vCPUs (Intel Xeon).", "NumPy and SciPy, dipolar sum over the spin density: 7 s on 16 vCPUs (Intel Xeon).", "r²SCAN single point with force-theorem magnetic anisotropy, continued from the converged state, 2 runs (16 atoms, 250 k-points, spin-polarised): 9.8 min (2,000-point k-mesh for the non-self-consistent bands) and 22 min (6,750-point k-mesh for the non-self-consistent bands) on 16 vCPUs (Intel Xeon).", "Together these used 8.7 vCPU-hours."]}}